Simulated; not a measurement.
{"formula": "CuInHfS4", "space_group": "Imma", "property": "phonon spectrum", "method": {"name": "harmonic phonons by finite displacements in r²SCAN", "program": "The DFT code for the forces and phonopy 4.13 for the interpolation, with our own scripts for the force constants and sums", "known_error": "In our tests of r²SCAN on insulators without moments, the highest optical frequency at Γ, without any longitudinal shift, was typically 1.3% from the measured one (91 crystals) and the entropy at 298 K 1.2% (62), with nine in ten within about 6 and 4%, but one soft polar mode was 30% too low."}, "notes": ["The force constants are from frozen waves at 5 distinct wavevectors, on a superlattice that is at least 14 Å across.", "The LO–TO splitting is from Born charges and ε∞ found by perturbation theory with r²SCAN.", "The sums over the modes are given whether or not the crystal survives to each temperature, and leave out anharmonicity and thermal expansion.", "An instability between the calculated wavevectors could be missed, as could a weak one to a uniform strain.", "The Debye temperature is that of a Debye spectrum with the same mean frequency, and can lie far from the usual one, which rests on the sound waves.", "The dispersion's lines are in the reciprocal axes of the conventional cell, and run from Γ up to the wave that doubles the primitive cell. A point with * is interpolated, which is least sure for the lowest branches, and can make a real mode imaginary. At ζ = 0 the longitudinal modes have their shift for that direction.", "Wavevectors q are in the reciprocal axes of the conventional cell.", "The values leave out spin–orbit coupling.", "The remaining notes are on the crystal's structure and ground state.", "r²SCAN puts Cu's and Ag's filled d levels too high, so such a compound's gap is typically 0.6 to 1.1 eV too narrow, and can close."], "structure": {"cell": {"a": 7.321, "b": 7.398, "c": 10.643}, "sites": [["Cu", "4e", 0, 0.25, 0.6203], ["In", "4a", 0, 0, 0], ["Hf", "4c", 0.25, 0.25, 0.25], ["S", "8h", 0, 0.0093, 0.2546], ["S", "8i", 0.2469, 0.25, 0.0085]], "relaxed_in": "r²SCAN", "starting_structure": "a calculated one from the Alexandria database"}, "values": {"has_imaginary_modes": false, "highest_frequency_cm-1": 369, "optical_frequencies_at_gamma_cm-1": [41, 50, 56, 66, 68, 73, 77, 91, 105, 109, 111, 141, 149, 154, 172, 176, 179, 179, 181, 196, 197, 210, 225, 237, 237, 238, 273, 274, 274, 282, 285, 300, 304, 315, 315, 318, 335, 353, 369], "frequencies_at_zone_boundary_cm-1": {"q = (0, 1/2, 1/2)": [38, 38, 52, 62, 63, 64, 66, 67, 87, 91, 102, 109, 116, 129, 134, 138, 142, 156, 172, 179, 184, 199, 202, 215, 216, 227, 241, 255, 258, 267, 269, 276, 287, 298, 308, 308, 312, 325, 328, 331, 354, 356], "q = (1/2, 0, 1/2)": [44, 49, 50, 55, 57, 65, 72, 80, 85, 96, 103, 118, 120, 122, 126, 130, 140, 166, 170, 188, 189, 189, 203, 228, 231, 242, 246, 248, 260, 268, 275, 276, 280, 294, 304, 306, 310, 320, 329, 340, 352, 358], "q = (0, 0, 1)": [46, 57, 57, 61, 61, 67, 80, 80, 85, 86, 107, 109, 113, 121, 124, 140, 148, 158, 174, 175, 191, 198, 202, 224, 226, 241, 242, 246, 258, 265, 268, 279, 296, 300, 301, 301, 314, 324, 329, 337, 344, 353], "q = (1/2, 1/2, 0)": [53, 53, 61, 61, 66, 66, 82, 82, 94, 94, 103, 103, 120, 120, 131, 131, 142, 142, 178, 178, 190, 190, 231, 231, 239, 239, 253, 253, 261, 261, 270, 270, 296, 296, 309, 309, 315, 315, 335, 335, 344, 344]}, "dispersion_cm-1": {"(ζ, 0, 0)": {"ζ = 0": [0, 0, 0, 41, 51, 56, 68, 73, 74, 77, 91, 105, 109, 111, 141, 154, 154, 172, 176, 179, 181, 196, 197, 210, 218, 237, 237, 238, 273, 273, 274, 274, 282, 285, 300, 304, 315, 318, 323, 335, 353, 369], "ζ = 1/2*": [45, 47, 55, 57, 62, 65, 74, 82, 83, 96, 103, 106, 117, 119, 130, 132, 143, 165, 174, 180, 183, 198, 210, 228, 233, 236, 244, 249, 260, 269, 273, 277, 292, 298, 302, 304, 310, 313, 332, 337, 349, 359], "ζ = 1": [46, 57, 57, 61, 61, 67, 80, 80, 85, 86, 107, 109, 113, 121, 124, 140, 148, 158, 174, 175, 191, 198, 202, 224, 226, 241, 242, 246, 258, 265, 268, 279, 296, 300, 301, 301, 314, 324, 329, 337, 344, 353]}, "(0, ζ, 0)": {"ζ = 0": [0, 0, 0, 42, 50, 56, 66, 68, 73, 77, 91, 105, 109, 111, 143, 149, 154, 172, 176, 179, 179, 192, 196, 197, 210, 225, 237, 238, 260, 273, 274, 274, 282, 285, 304, 315, 315, 318, 326, 335, 353, 369], "ζ = 1/2*": [38, 56, 57, 58, 62, 64, 65, 69, 85, 91, 100, 101, 112, 127, 139, 139, 142, 156, 173, 185, 187, 194, 203, 210, 216, 233, 241, 253, 264, 266, 270, 276, 279, 299, 306, 310, 317, 317, 330, 341, 342, 359], "ζ = 1": [46, 57, 57, 61, 61, 67, 80, 80, 85, 86, 107, 109, 113, 121, 124, 140, 148, 158, 174, 175, 191, 198, 202, 224, 226, 241, 242, 246, 258, 265, 268, 279, 296, 300, 301, 301, 314, 324, 329, 337, 344, 353]}, "(0, 0, ζ)": {"ζ = 0": [0, 0, 0, 41, 50, 56, 66, 68, 73, 77, 93, 105, 109, 111, 141, 149, 159, 174, 176, 179, 181, 196, 197, 210, 225, 232, 237, 237, 238, 273, 274, 282, 285, 288, 300, 304, 315, 318, 331, 335, 355, 369], "ζ = 1/2*": [35, 39, 50, 55, 59, 63, 66, 71, 76, 83, 96, 107, 111, 115, 135, 146, 154, 167, 177, 183, 184, 192, 203, 208, 229, 235, 240, 240, 248, 270, 271, 283, 288, 294, 296, 307, 317, 322, 330, 331, 351, 364], "ζ = 1": [46, 57, 57, 61, 61, 67, 80, 80, 85, 86, 107, 109, 113, 121, 124, 140, 148, 158, 174, 175, 191, 198, 202, 224, 226, 241, 242, 246, 258, 265, 268, 279, 296, 300, 301, 301, 314, 324, 329, 337, 344, 353]}}, "density_of_states": {"bin_width_cm-1": 20, "percent_of_modes": [0, 1, 8, 10, 6, 7, 6, 4, 4, 7, 4, 6, 6, 8, 5, 9, 5, 4, 1]}, "mean_frequency_cm-1": 192, "mean_frequency_by_element_cm-1": {"Cu": 113, "In": 115, "Hf": 101, "S": 254}, "debye_temperature_of_the_mean_frequency_K": 368, "widest_gap_cm-1": 0, "zero_point_energy_meV_per_atom": 35.7, "vibrational_free_energy_meV_per_atom": {"50 K": 35, "100 K": 31, "200 K": 13, "298 K": -16, "600 K": -145, "1000 K": -376}, "vibrational_entropy_J_per_K_mol_atoms": {"50 K": 4.0, "100 K": 11.1, "200 K": 23.4, "298 K": 32.2, "600 K": 48.8, "1000 K": 61.4}, "isochoric_heat_capacity_J_per_K_mol_atoms": {"50 K": 6.9, "100 K": 14.1, "200 K": 20.8, "298 K": 22.9, "600 K": 24.4, "1000 K": 24.7}, "isochoric_specific_heat_at_298_K_J_per_g_K": 0.33, "mean_on_site_force_constant_N_per_m": {"Cu": 55, "In": 123, "Hf": 154, "S": 131}, "rms_displacement_along_one_axis_at_298_K_Å": {"Cu": 0.114, "In": 0.105, "Hf": 0.096, "S": 0.089}, "rms_displacement_along_one_axis_at_0_K_Å": {"Cu": 0.051, "In": 0.042, "Hf": 0.036, "S": 0.05}, "rms_displacement_by_axis_at_298_K_Å": {"Cu": {"a": 0.112, "b": 0.118, "c": 0.113}, "In": {"a": 0.102, "b": 0.09, "c": 0.12}, "Hf": {"a": 0.088, "b": 0.101, "c": 0.098}, "S": {"a": 0.087, "b": 0.088, "c": 0.091}}}, "ground_state": {"method": "r²SCAN", "program": "dft", "energy_above_hull_meV_per_atom": 26, "magnetic_order": "none"}, "notes_on_the_results": {"notes": ["The optical frequencies at Γ are without the shift of the longitudinal modes, which takes none above the highest.", "The zone's boundary is listed only where a wave doubles the cell. The softest mode there has 50% of its kinetic energy on Hf, 25% on In and 17% on S. In moves furthest.", "The spectrum has no gap wider than 6 cm⁻¹."]}, "run_times": {"this_property": ["r²SCAN single point (14 atoms, 6×6×6 k-mesh): 29 s on 4 vCPUs (AMD EPYC).", "r²SCAN single point, 65 runs: from 18 s (14 atoms, 6×6×6 k-mesh) to 1.7 min (28 atoms, 108 k-points) on 16 vCPUs, summing to 61 min.", "r²SCAN DFPT permittivity and Born charges with their ground state (14 atoms, 5×5×5 k-mesh, 7×7×7 k-mesh for the density and further k-points of its own for the field's response): 2.4 min on 16 vCPUs (Intel Xeon).", "phonopy, phonon spectrum and thermal properties from given force constants (14 atoms): 5 s on 4 vCPUs (AMD EPYC).", "phonopy, phonon density of states from given force constants (14 atoms): 3 s on 4 vCPUs (AMD EPYC).", "phonopy, phonon dispersion from given force constants (14 atoms): 1 s on 4 vCPUs (AMD EPYC).", "Together these used 17 vCPU-hours."]}}